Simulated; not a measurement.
{"formula": "SrTe2F10", "space_group": "C2/c", "property": "band gap", "method": {"name": "HSE06, without phonons or spin–orbit coupling, but for the values that name the coupling", "program": "dft"}, "notes": ["HSE06's band edges were sought on its k-mesh, at points where the ground state's bands lie at or near their edges, and where its own levels pointed to a narrower gap. So a place that symmetry doesn't fix is usually taken from those bands, and is only rough.", "The change that spin–orbit coupling makes to the gap is from HSE06 made self-consistent with it.", "Coordinates of k are in the reciprocal axes of the conventional cell."], "values": {"band_gap_eV": 6.56, "gap_type": "indirect", "valence_top_at": "near k = (0, 0.31, 0)", "conduction_bottom_at": "near k = (1, 0.35, 0)", "least_direct_gap_eV": 6.71, "least_direct_gap_at": "near k = (0.69, 0.35, −0.07)", "band_gap_with_spin_orbit_eV": 6.46, "least_direct_gap_with_spin_orbit_eV": 6.6}, "structure": {"cell": {"a": 16.938, "b": 4.642, "c": 9.758, "beta": 110.91}, "sites": [["Sr", "4e", 0, 0.0509, 0.25], ["Te", "8f", 0.1578, 0.4648, 0.5598], ["F", "8f", 0.0587, 0.251, 0.5502], ["F", "8f", 0.0692, 0.4181, 0.8636], ["F", "8f", 0.1055, 0.2657, 0.1567], ["F", "8f", 0.1653, 0.1006, 0.4532], ["F", "8f", 0.2019, 0.2629, 0.7459]], "relaxed_in": "r²SCAN+rVV10", "starting_structure": "a calculated one from the Open Quantum Materials Database"}, "ground_state": {"method": "r²SCAN+rVV10", "program": "dft", "energy_above_hull_meV_per_atom": 0, "band_gap_eV": 5.6, "band_gap_with_spin_orbit_eV": 5.5, "magnetic_order": "none"}, "notes_on_the_results": {"on_the_method": {"known_error": "In our tests on 19 halides to which it gave over 6 eV, HSE06 was 2 eV narrower than the measured gap on average."}}, "run_times": {"this_property": ["HSE06 single point with band energies, 2 runs (26 atoms): 33 s (12 k-points, bands at 3 k-points) and 50 s (16 k-points, bands at 7 k-points) on 16 vCPUs (AMD EPYC).", "HSE06+SOC single point with band energies (26 atoms, 12 k-points, bands at 3 k-points): 2.2 min on 32 vCPUs (AMD EPYC).", "Together these used 92 vCPU-minutes."]}}